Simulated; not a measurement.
{"formula": "Sr9Cu2Zn4O14", "space_group": "C2/m", "property": "point defect", "of": {"defect": "Li on Zn's site", "site": ["Zn", "4i", 0.3899, 0, 0.7972]}, "method": {"name": "r²SCAN supercell at one k-point, searched from several starting structures in PBEsol, corrected for its size, and set against HSE06's band edges", "program": "VASP 6.6.1, with our DFT code for the band edges and the permittivity, and pydefect 0.10.1 for the correction", "known_error": "Twenty-four acceptors' levels were 0.26 eV from measured ones on average, and mostly too deep, and localised holes were up to 0.8 eV too deep; formation energies were 0.5 eV off for Schottky and Frenkel pairs, nearly all in halides, and a like calculation of neutral oxygen vacancies was 0.8 eV off."}, "notes": ["Charges from +1 to −1 were calculated, in a supercell of 87 atoms whose images lie 10.8 Å apart. There, at one mean-value k-point, away from Γ, VASP relaxed eleven defect structures with PBEsol, and then, with r²SCAN, the best at each charge that the defect held. A relaxation stops, often at its first step in the second functional, once it is predicted to gain under 4 meV more in the first or 8 meV in the second, and that gain is counted. One that runs out of steps may have up to 50 meV left. The size correction (after Kumagai and Oba) uses a static permittivity of 12.0 to 13.2 by axis. Of two sites it is on the one that is lowest at a charge of −1, by 0.16 eV in PBEsol. Its other charges were started only there, and on another site its levels may differ.", "The remaining notes are on the crystal's structure and ground state.", "r²SCAN binds monovalent Cu in oxides too weakly against divalent Cu and the metal, by about 0.1 eV for each Cu atom in our test against measurement. So it makes Cu₂O unstable against CuO and Cu, though the real one is stable.", "r²SCAN puts Cu's and Ag's filled d levels too high, so such a compound's gap is typically 0.8 to 1.5 eV too narrow, and can close."], "caution": "Some of these results are doubtful; see the notes after them.", "values": {"host_band_gap_eV": 3.63, "stable_charges": [0, -1], "further_charges_may_be_stable": true, "transition_levels": [{"charges": "0/-1", "above_valence_band_eV": 0.89, "below_conduction_band_eV": 2.75, "kind": "hole localised at the defect"}], "formation_energy_with_fermi_level_at_valence_band_top_eV": {"+1": 2.0, "0": 1.16, "-1": 2.04}, "formation_energy_with_fermi_level_in_mid_gap_eV": 0.23, "growth_for_these_energies": {"favours_the_defect": "most", "chemical_potentials_from_elements_at_0_K_eV": {"Li": -2.0, "Zn": -1.34}, "in_equilibrium_with": ["elemental Cu", "solid SrO from the Materials Project", "solid Sr₂CuO₃ from the Materials Project", "solid SrZnO₂ from the Materials Project", "solid Li₆ZnO₄ from the Materials Project"]}, "unpaired_electrons": {"0": 1, "-1": 0}, "capture_of_a_carrier": {"charge_before": 0, "captures": "electron", "zero_phonon_line_eV": 2.75, "relaxation_energy_eV": 0.71, "mean_phonon_energy_meV": 57, "huang_rhys_factor": 12.6, "classical_barrier_to_nonradiative_capture_eV": 1.46, "emission_peak_if_radiative_eV": 2.04, "emission_width_at_300_K_eV": 0.53}}, "structure": {"cell": {"a": 22.109, "b": 3.614, "c": 11.298, "beta": 98.62}, "sites": [["Sr", "2a", 0, 0, 0], ["Sr", "4i", 0.0096, 0, 0.3087], ["Sr", "4i", 0.1866, 0, 0.3977], ["Sr", "4i", 0.1862, 0, 0.7251], ["Sr", "4i", 0.1934, 0, 0.0703], ["Cu", "4i", 0.3933, 0, 0.1238], ["Zn", "4i", 0.3899, 0, 0.7972], ["Zn", "4i", 0.3975, 0, 0.4616], ["O", "4i", 0.0811, 0, 0.5906], ["O", "4i", 0.0936, 0, 0.1437], ["O", "4i", 0.2974, 0, 0.7689], ["O", "4i", 0.3033, 0, 0.4297], ["O", "4i", 0.3095, 0, 0.0986], ["O", "4i", 0.4114, 0, 0.6355], ["O", "4i", 0.4748, 0, 0.1497]], "relaxed_in": "r²SCAN", "starting_structure": "a measured one from the Crystallography Open Database"}, "ground_state": {"method": "r²SCAN", "program": "our DFT code", "energy_above_hull_meV_per_atom": 2, "magnetic_order": "none"}, "notes_on_the_results": {"notes": ["Aligned by the mean electrostatic potential, HSE06's valence-band top lies 1.03 eV below r²SCAN's, and its conduction-band bottom 0.26 eV above r²SCAN's, whose gap is 2.34 eV with the supercell's settings. Unless it is said below, a deep level stays put while those edges move, so its depth changes by that edge's shift.", "At the level (0/−1) the hole is localised on a single Cu (one with 2 O neighbours). Its energy is taken from the orbital that it empties, in the distorted cell with that orbital filled, since r²SCAN would spread it out, and moves with the valence-band top from r²SCAN to HSE06. It isn't known whether the defect can turn positive, since no starting structure put a second hole into the first one's distortion.", "At a charge of −1, it has 4 O at 1.92 to 2.05 Å, where Zn had 4 O at 1.94 to 2.02 Å. At a charge of 0 the defect has the localised hole. 64% of its orbital is on one Cu, with 30% in all on two O nearby. The Cu's 2 bonds to O, of 1.79 to 1.84 Å, shorten by 0.07 Å.", "These energies put the crystal 2 meV per atom above its competing phases of other formulas, which is within the functional's error, so it is taken as level with them, which narrows the chemical potentials' range or fixes them.", "At a charge of 0 the defect can capture an electron from the conduction-band bottom, which frees 2.75 eV. The atoms then move, by 2.2 amu^½ Å in mass-weighted distance, and give 0.71 eV to phonons, so the emission peaks at 2.04 eV. Of that relaxation, 0.29 eV is the correction for the cell's size, mostly for the ions' polarisation beyond it. The motion and its forces are only those within the cell. By the forces that set off that motion, the phonons' mean energy is 57 meV, and so the Huang–Rhys factor is 13. That makes the band 0.47 eV wide at half its height in the cold, and 0.53 eV at 300 K. The two states' parabolas cross 1.5 eV up, which is the classical barrier to capture without light. Any error in HSE06's gap passes into these energies. Stiff modes rule the phonons' mean energy, so the Huang–Rhys factor is a lower bound. In our tests in GaN, this method's emission peaks were 0.15 to 0.9 eV too low.", "By this method a hole also traps itself in the perfect crystal, by 0.60 eV, so no more than the rest of its depth binds it to the defect.", "O₂ is taken as no richer than at 1000 K and 1 bar, and all else is at 0 K. With the Fermi level less than 1.59 eV below the conduction-band bottom its energy is below zero, so it would form until it had pushed the Fermi level back.", "Only the nearest neighbours are listed, so longer bonds may be left out. HSE06 often makes so wide a gap too narrow, by a few tenths of an eV or, in the widest, by over 2 eV, so levels may lie further from one edge or both than is given, and one just inside the true gap may be missed. The edges' error also passes into the formation energies of charged states, and of those with a shallow or localised carrier."]}, "run_times": {"this_property": ["Our DFT code, r²SCAN single point (29 atoms, 40 k-points): 28 s on 4 vCPUs (AMD EPYC).", "Our DFT code, HSE06 single point with band energies (29 atoms, 40 k-points, bands at 2 k-points): 4.3 min on 32 vCPUs (AMD EPYC).", "Our DFT code, r²SCAN single point with band energies (29 atoms, 60 k-points, bands at 4 k-points): 11 s on 16 vCPUs (AMD EPYC).", "Our DFT code, r²SCAN DFPT Γ-point phonons, permittivity and Born charges with their ground state (29 atoms, 40 k-points, further k-points of its own for the field's response): 3.1 min on 16 vCPUs (AMD EPYC).", "pydefect, finite-size charge corrections, 15 runs: 2 to 5 s each on 4 vCPUs, summing to 37 s.", "Its runs, timed or not, include those on the perfect crystal, and any on an element, but not those behind its hull of competing phases."]}}